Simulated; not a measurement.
{"formula": "Ca3ZnO4", "space_group": "P4/mmm", "property": "dielectric response", "method": {"name": "r²SCAN perturbation theory, at 0 K", "program": "dft", "known_error": "In our tests against measurements, in r²SCAN, electronic permittivities of main-group and closed-shell compounds were typically 4% too high (65 crystals)."}, "notes": ["The indices and the reflectance, at normal incidence, hold well below the gap and above the vibrations, and the polarisability is by Clausius and Mossotti's relation. A single permittivity is a mean over directions, and the single index and the reflectance follow from the mean electronic permittivity. The principal indices are listed lowest first, and the birefringence is their spread.", "Tensors have x along a and y in the plane of a and b, and a Born tensor is that of the atom at its site's listed position, with a row for each direction of the field. An element's sites are numbered in the structure's order.", "The listed frequencies are harmonic, at Γ and transverse, with each degenerate set given once, and a negative one is imaginary. Stability away from Γ wasn't calculated.", "The remaining notes are on the crystal's structure and ground state.", "The gap in r²SCAN is typically 20 to 30% too narrow, by our tests."], "structure": {"cell": {"a": 3.335, "c": 9.232}, "sites": [["Ca", "1a", 0, 0, 0], ["Ca", "2h", 0.5, 0.5, 0.263], ["Zn", "1b", 0, 0, 0.5], ["O", "1c", 0.5, 0.5, 0], ["O", "1d", 0.5, 0.5, 0.5], ["O", "2g", 0, 0, 0.2666]], "relaxed_in": "r²SCAN", "starting_structure": "a calculated one from the Alexandria database"}, "values": {"static_permittivity": null, "electronic_permittivity": 3.91, "ionic_permittivity": null, "refractive_index": 1.98, "principal_refractive_indices": [1.971, 1.982, 1.982], "birefringence": 0.011, "reflectance_below_the_gap": 0.108, "electronic_polarisability_Å3_per_formula_unit": 12.1, "static_permittivity_tensor": null, "electronic_permittivity_tensor": [[3.93, 0, 0], [0, 3.93, 0], [0, 0, 3.88]], "born_charges_e": [{"site": "Ca1", "mean": 2.44, "tensor": [[2.37, 0, 0], [0, 2.37, 0], [0, 0, 2.57]]}, {"site": "Ca2", "mean": 2.32, "tensor": [[2.29, 0, 0], [0, 2.29, 0], [0, 0, 2.36]]}, {"site": "Zn", "mean": 2.4, "tensor": [[2.49, 0, 0], [0, 2.49, 0], [0, 0, 2.21]]}, {"site": "O1", "mean": -2.42, "tensor": [[-2.4, 0, 0], [0, -2.4, 0], [0, 0, -2.46]]}, {"site": "O2", "mean": -2.44, "tensor": [[-2.52, 0, 0], [0, -2.52, 0], [0, 0, -2.29]]}, {"site": "O3", "mean": -2.3, "tensor": [[-2.26, 0, 0], [0, -2.26, 0], [0, 0, -2.38]]}], "infrared_active_frequencies_cm-1": [-170, 139, 188, 191, 228, 307, 324, 368, 417, 618], "permittivity_that_each_adds": null, "other_optical_frequencies_cm-1": [140, 253, 363, 481], "highest_polar_longitudinal_frequency_cm-1": 667}, "ground_state": {"method": "r²SCAN", "program": "dft", "energy_above_hull_meV_per_atom": 84, "magnetic_order": "none"}, "notes_on_the_results": {"notes": ["The static permittivity is too unsure to count as a result. A vibration at Γ is imaginary, at 170i cm⁻¹, so in r²SCAN the crystal would distort, unless zero-point motion or heat holds it. The ions' response holds only at a minimum. Moving the atoms along the vibration at 170i cm⁻¹ would lower the space group to Amm2 or Pmm2, or further, depending on how its components are combined. From the electrons and the real vibrations alone, the static permittivity would be 10.8 in the plane of a and b and 17.7 along c, with a mean of 13.1.", "The lowest optical vibration's kinetic energy is 65% O and 35% Zn, and the highest one's 89% O.", "By site, the lowest vibration's kinetic energy is 63% O2 and 35% Zn.", "The structure's symmetry forbids piezoelectricity."]}, "run_times": {"this_property": ["r²SCAN DFPT Γ-point phonons, permittivity and Born charges with their ground state (8 atoms, 100 k-points, further k-points of its own for the field's response): 32 s on 4 vCPUs (AMD EPYC)."]}}